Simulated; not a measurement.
{"formula": "UTe2Br", "space_group": "C2/m", "property": "plasma frequency and Fermi velocity", "method": {"name": "r²SCAN+rVV10", "program": "The DFT code and BoltzTraP2 26.3.1", "known_error": "In our tests on 28 metals, its plasma frequencies missed the measured ones by 13% in the median and were mostly too high, most of all in the magnets Fe and FeSn, at 1.7 and 2.6 times the measured."}, "notes": ["BoltzTraP2 interpolated the bands from 314 irreducible k-points. The sums over the Fermi surface are at 300 K, without spin–orbit coupling. The plasma frequency is Drude's, unscreened. All electrons are taken to have one mean free path λ, which isn't calculated. Correlations that make electrons heavier are left out.", "In reality an actinide's 5f bands are much changed by spin–orbit coupling and by correlation, which are left out, so these figures are only a rough guide wherever those bands reach the Fermi level.", "These are the figures of the magnetic order that is given, and can change much with that order.", "The remaining notes are on the crystal's structure and ground state.", "A partly filled 5f shell has several states in r²SCAN, and a calculation can end in one that is up to 0.1 eV per atom above the lowest, with another gap and another ranking of the magnetic orders. In our tests, r²SCAN's volumes for metals with moments on uranium ran from 4% too small to 7% too large. An order of the 5f electrons can distort a crystal far more here than it really does: in our tests it strained a cubic one by 3.5%.", "DFT can miss strong correlation in the 5f bands of uranium, so the real states at the Fermi level may be quite different.", "r²SCAN+rVV10 can give a metal moments that are too large, or that the real one lacks, and can choose the wrong order."], "caution": "Some of these results are doubtful; see the notes after them.", "values": {"plasma_frequency_eV": 1.45, "rms_fermi_velocity_1e5_m_per_s": 2.81, "resistivity_times_mean_free_path_1e-16_ohm_m2": 69.2, "lowest_plasma_frequency_eV": 0.23, "highest_plasma_frequency_eV": 2.38, "resistivity_times_mean_free_path_along_best_axis_1e-16_ohm_m2": 26.0, "resistivity_times_mean_free_path_along_worst_axis_1e-16_ohm_m2": null}, "structure": {"cell": {"a": 13.762, "b": 3.966, "c": 9.58, "beta": 93.76}, "sites": [["U", "4i", 0.2292, 0, 0.2729], ["Te", "4i", 0.1375, 0, 0.5658], ["Te", "4i", 0.1685, 0, 0.922], ["Br", "4i", 0.4228, 0, 0.7654]], "relaxed_in": "r²SCAN+rVV10", "starting_structure": "a calculated one from the Alexandria database"}, "ground_state": {"method": "r²SCAN+rVV10", "program": "dft", "energy_above_hull_meV_per_atom": 145, "magnetic_order": "antiferromagnetic"}, "notes_on_the_results": {"notes": ["The plasma frequency is 2.38 eV along b, 0.76 at 3° from c and 0.23 at 3° from the normal to the bc plane, with a root mean square of 1.45. On their own k-mesh, these sums have 0.33 states per eV and atom at the Fermi level.", "The resistivity times λ is 26.0 × 10⁻¹⁶ Ω m² along b, 229 at 4° from c and 1800 at 4° from the normal to the bc plane, with a harmonic mean of 69.2. A product of over 999 isn't given as a value, since it is only rough, and the k-mesh's noise can make it far too low.", "The remaining notes are on the crystal's structure and ground state.", "The crystal's relaxation began in space group Cmcm with 8 atoms in the primitive cell, and didn't keep that symmetry.", "The ground state's moments on uranium are the spins alone, without the orbital moments that spin–orbit coupling brings. The real moments on uranium, and their order, may be quite different, and in many such metals they vanish."]}, "run_times": {"this_property": ["r²SCAN+rVV10 single point with band energies, 5 runs (16 atoms, 192 k-points, spin-polarised): from 74 s (bands at 43 k-points) to 3.4 min (bands at 320 k-points) on 16 vCPUs (Intel Xeon), summing to 13 min.", "BoltzTraP2, band interpolation and Boltzmann transport, 3 runs (16 atoms, 16 bands): from 2 s (43 irreducible k-points) to 3 s (314 irreducible k-points) on 4 vCPUs (Intel Xeon), summing to 7 s.", "Together these used 3.5 vCPU-hours."]}}